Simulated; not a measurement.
{"formula": "LaYCu2Ge2", "space_group": "P-3m1", "property": "optical response and colour of a metal", "method": {"name": "r²SCAN", "program": "dft", "known_error": "In our tests on 21 metals, its reflectance near 633 nm missed the measured one by 4 percentage points in the median, but by 19 to 28 in copper, TiN and AuAl₂, and in an earlier test by 38 in VN."}, "notes": ["The spectrum is that of independent particles, without local fields or spin–orbit coupling. The free electrons' damping isn't calculated, but taken as 0.1 eV. The transitions between bands are smeared by 0.1 eV, and their lifetimes, which would smooth peaks and dips, are left out.", "A reflectance is a flat surface's at normal incidence, and the colour is that of its mirror reflection in daylight. They and ε are means over polarisations. The film is free-standing and has that mean ε, and the sunlight is AM1.5G. The sphere is far smaller than the wavelength, and a value for a range is a mean over photon energy. The dip is the lowest clear local minimum from 390 to 750 nm, and its place is only rough.", "r²SCAN puts the filled d bands of Cu too high, so any transitions from them begin too low, in a true metal by some tenths of an eV. r²SCAN misplaces the f levels of La, so the transitions from or to them are unreliable.", "The lowest plasmon is taken as the first energy at which ε₁ rises through zero with an ε₂ under 2, or under 5 if that zero is sharp. The strongest peak of energy loss can lie far higher. Over 8 eV ε₁ often grazes zero, so the plasmon can be many eV wide, and another zero could have counted. Its energy hasn't been tested against measurement."], "structure": {"cell": {"a": 4.245, "c": 7.882}, "sites": [["La", "1a", 0, 0, 0], ["Y", "1b", 0, 0, 0.5], ["Cu", "2d", "1/3", "2/3", 0.2737], ["Ge", "2d", "1/3", "2/3", 0.7367]], "relaxed_in": "r²SCAN", "starting_structure": "a calculated one from the Alexandria database"}, "values": {"unscreened_plasma_energy_of_free_electrons_eV": 2.34, "least_unscreened_plasma_energy_over_polarisations_eV": 1.58, "polarisation_of_plasmon_and_onset": "across c", "lowest_plasmon_eV": 13.98, "interband_onset_eV": null, "reflectance_percent": {"450 nm": 36, "550 nm": 43, "633 nm": 53, "650 nm": 55}, "permittivity_at_633_nm": {"ε1": -2.6, "ε2": 16}, "dip_in_reflectance": {"wavelength_nm": 450, "reflectance_percent": 36}, "interband_ε2": {"0.5 eV": 12, "0.75 eV": 17, "1 eV": 30, "1.25 eV": 29, "1.5 eV": 26, "2 eV": 15, "3 eV": 11, "5 eV": 9.3}, "plasmonic_quality_−ε1/ε2_at_633_nm": 0.17, "colour_CIELAB": {"L*": 73, "a*": 5, "b*": 9, "C*": 11}, "sunlight_absorbed_by_an_opaque_piece_percent": 50, "daylight_through_a_10_nm_film_percent": 36, "width_of_hyperbolic_range_eV": 0.0, "absorption_of_a_small_sphere_in_water_um2_per_um3": {"400 to 700 nm": 18, "700 to 1350 nm": 4.3}, "mean_interband_ε2_from_800_to_2500_nm": 24}, "ground_state": {"method": "r²SCAN", "program": "dft", "energy_above_hull_meV_per_atom": 0, "magnetic_order": "none"}, "notes_on_the_results": {"notes": ["The free electrons' plasma energy is 2.34 eV (2.6 across c and 1.6 along c). The plasmon is given for light polarised across c, where the crystal conducts best. That polarisation's ε₁ first rises through zero at 0.53 eV, but with an ε₂ of 12 that is too damped to count as a plasmon. The lowest zero that is sharp, or has little loss, is the plasmon at 13.98 eV.", "Up to 8 eV, the mean ε₂ of the transitions between bands has local peaks of 33 at 1.1 eV and 13 at 3.6 eV. For light polarised across c, the ε₂ of the transitions between bands is already over 1 at 0.3 eV, the lowest energy that is looked at, so no onset is given. A clear window, in which it stays under 1 just above the plasmon, is looked for only where the plasmon lies under 5 eV.", "At 633 nm, depending on the polarisation, it reflects 52% across c and 57% along c, a contrast of 5 points.", "The absorption of a small sphere of it in water has no strong, clear peak between 0.5 and 5 eV, but rises to 50 μm² per μm³ by 5 eV. The sphere's plasmon needs ε₁ near −3.5 and a small ε₂.", "From 4.44 eV to 5.40 eV, ε₁ is negative for one polarisation and positive for another, and that is the widest of several such stretches. But to count as hyperbolic it has to be larger in size than ε₂ in both, and no such range is 0.05 eV wide. Within that stretch it comes nearest at 4.76 eV, where ε is 1.2 + 9.7i across c and −0.92 + 8.5i along c."]}, "run_times": {"this_property": ["r²SCAN single point with independent-particle optics (6 atoms, 576 k-points, 53 empty bands): 21 min on 4 vCPUs (AMD EPYC)."]}}